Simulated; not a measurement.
{"formula": "Au8Ga2Ge", "space_group": "C2/m", "property": "Bader charges", "method": {"name": "r²SCAN, with Bader's analysis of the density", "program": "our DFT code", "known_error": "In our tests on over 100 crystals, our DFT code's and VASP's mean charges of an element differed by 0.01 e in the median, and by about 0.3 e at most, in perchlorates, where our DFT code's match a calculation with all the electrons."}, "notes": ["Sites are numbered by element in the order of the structure's list, and are given only where an element's atoms differ by 0.05 e or more.", "A Bader charge is not an oxidation state: in a salt it's usually smaller, and in an alloy it also counts how the atoms share the space.", "Our own script averages the atoms' charges, and gives any maximum of the density on a bond between two like atoms of a non-metal or metalloid to those atoms.", "Electrons between the atoms, as in an electride, count as an atom's unless the density has a maximum there.", "The values leave out spin–orbit coupling."], "structure": {"cell": {"a": 15.561, "b": 3.304, "c": 7.757, "beta": 92.93}, "sites": [["Au", "4i", 0.0961, 0, 0.5295], ["Au", "4i", 0.1566, 0, 0.8868], ["Au", "4i", 0.2576, 0, 0.353], ["Au", "4i", 0.4831, 0, 0.7292], ["Ga", "4i", 0.3332, 0, 0.8511], ["Ge", "2a", 0, 0, 0]], "relaxed_in": "r²SCAN", "starting_structure": "a calculated one from the Alexandria database"}, "values": {"mean_charges_e": {"Au": -0.27, "Ga": 0.78, "Ge": 0.58}, "charges_of_unlike_sites_e": {"Au1": -0.09, "Au2": -0.41, "Au3": -0.24, "Au4": -0.32}, "mean_basin_volumes_Å3": {"Au": 19.8, "Ga": 13.0, "Ge": 14.5}}, "ground_state": {"method": "r²SCAN", "program": "our DFT code", "energy_above_hull_meV_per_atom": 55, "magnetic_order": "none"}, "run_times": {"this_property": ["Our DFT code, r²SCAN single point with Bader charges (11 atoms, 540 k-points): 31 s on 16 vCPUs (Intel Xeon)."]}}